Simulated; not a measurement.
{"formula": "BaSr12Ca6", "space_group": "R-3", "property": "magnetic moments under pressure", "method": {"name": "r²SCAN, from cells of slightly less and more volume with the shape and atoms relaxed, at 0 K", "program": "dft", "known_error": "In our tests of r²SCAN on three strongly magnetic metals, the net moment's fall with pressure was within 12% of the measured one in two of them, but three times too small in YFe₂, and in 29 crystals whose d ln m/d ln V was 1 or more, another meta-GGA found no magnetic order in half, and typically differed by a factor of two in the rest."}, "caution": "Some of these results are doubtful; see the notes after them.", "values": {"hydrostatic_bulk_modulus_GPa": 12.9}, "structure": {"cell": {"a": 18.34, "c": 10.312}, "sites": [["Ba", "3a", 0, 0, 0], ["Sr", "18f", 0.0159, 0.1431, 0.6611], ["Sr", "18f", 0.0649, 0.5617, 0.6719], ["Ca", "18f", 0.0356, 0.2821, 0.3256]], "relaxed_in": "r²SCAN", "starting_structure": "a calculated one from the Alexandria database"}, "ground_state": {"method": "r²SCAN", "program": "dft", "energy_above_hull_meV_per_atom": 31, "magnetic_order": "ferromagnetic", "kind_of_order_is_decided_in_this_method": false}, "notes_on_the_results": {"notes": ["With 2% less and more volume (steps of 0.02 in ln V), and the shape and atoms relaxed, in the same magnetic order, the pressure changes by +0.27 and −0.25 GPa, which is a bulk modulus of 12.9 GPa. Each 1% of volume changes a by 0.34% and c by 0.32%.", "The integral of the spin density's size, which is 0.33 μB per atom, changes by −4.33% when squeezed and by +3.09% when stretched, so d ln m/d ln V is 1.85. The net moment changes by −0.069 and +0.046 μB per formula unit.", "Its elastic constants didn't settle whether the structure is mechanically stable, and these results are for it with its symmetry kept.", "The remaining notes are on the crystal's structure and ground state.", "The magnetic order is undecided, since a rougher run with opposed spins, which are slight within the atomic spheres, ended near or below parallel spins and wasn't followed up. DFT often gives a metal weak moments that the real one lacks, so this one's may not be real."]}, "run_times": {"this_property": ["r²SCAN relaxation in a fixed cell, 5 runs (19 atoms, 112 k-points, spin-polarised): from 2.5 min (1 step) to 3.5 min (3 steps) on 16 vCPUs (AMD EPYC), summing to 16 min."]}}